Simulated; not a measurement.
{"formula": "Cs2AgCl7", "space_group": "I4/mmm", "property": "relaxed structure and formation energy", "method": {"name": "r²SCAN+rVV10", "program": "dft"}, "notes": ["A learned potential took the relaxation's first steps, and DFT finished it. No distortion of lower symmetry was looked for, except any that an order of spins or orbitals brings, so the crystal may be unstable against one.", "The hull is built from a list of measured and predicted phases of these elements, in the same method. Most of those were relaxed by a learned potential and then loosely by DFT, which in a few left the potential's cell as it was.", "In our tests the cohesive energies of 22 transition metals missed by 0.4 eV per atom on average, and a compound carries its elements' errors in proportion.", "A label such as Cl1 counts that element's sites, in the structure's order.", "The formation energy is relative to bcc Cs, fcc Ag and Cl₂ molecules.", "DFT overbinds the Cl₃⁻ ion. In our test of the free ion, Cl⁻ and Cl₂ bind by 1.07 eV in CCSD(T), but by 1.50 in r²SCAN and 1.29 in HSE06. So a crystal that holds it can seem more stable than it is, by about that difference for each ion. In our tests on three salts of Br₃⁻ and I₃⁻, which are measured from the solid halogens, r²SCAN and HSE06 differed by under 0.1 eV, against 0.6 to 0.7 for those of F₃⁻.", "r²SCAN+rVV10 puts Cu's and Ag's filled d levels too high, so such a compound's gap is typically 1 to 2 eV too narrow, and can close."], "caution": "Some of these results are doubtful; see the notes after them.", "values": {"formation_energy_eV_per_atom": -1.248, "energy_above_hull_meV_per_atom": 12, "cohesive_energy_eV_per_atom": 2.64, "band_gap_eV": 1.03, "gap_is_direct": false, "least_direct_gap_eV": 1.04, "density_g_per_cm3": 3.46, "volume_Å3_per_atom": 29.8, "magnetic_order": "none", "dimensions_of_bonding": 3, "is_polar": false, "nearest_neighbours_Å": {"Cl–Cl": 2.29, "Ag–Cl": 2.33, "Cs–Cl": 3.75}, "neighbours": {"Cs": "12 Cl (8 at 3.75 and 4 at 3.80 Å) [CsCl₁₂ cuboctahedron]", "Ag": "6 Cl (4 at 2.33 and 2 at 2.90 Å) [AgCl₆ octahedron, uneven bonds]", "Cl1": "2 Cl at 2.29 Å (180° apart)", "Cl2": "1 Cl at 2.29 Å, 1 Ag at 2.90 Å (Cl–Cl–Ag 180°) and 4 Cs at 3.80 Å", "Cl3": "1 Ag at 2.33 Å and 4 Cs at 3.75 Å"}, "lowest_mixture_of_other_formulas": [{"formula": "CsAgCl3", "space_group": "I4/mmm", "share_of_atoms": 0.5, "formation_energy_eV_per_atom": -1.413, "structure_is_from": "the Materials Project"}, {"formula": "CsCl3", "space_group": "Pnma", "share_of_atoms": 0.4, "formation_energy_eV_per_atom": -1.332, "structure_is_by_analogy": true}, {"formula": "Cl2", "space_group": "Cmce", "share_of_atoms": 0.1, "formation_energy_eV_per_atom": -0.207, "structure_is_from": "the Materials Project"}], "energy_above_that_mixture_meV_per_atom": 12}, "structure": {"cell": {"a": 7.58, "c": 10.374}, "sites": [["Cs", "4d", 0, 0.5, 0.25], ["Ag", "2a", 0, 0, 0], ["Cl", "2b", 0, 0, 0.5], ["Cl", "4e", 0, 0, 0.2797], ["Cl", "8h", 0.217, 0.217, 0]], "relaxed_in": "r²SCAN+rVV10", "before_relaxation": {"source": "a calculated one from the Alexandria database", "space_group": "C2/m", "cell": {"a": 12.566, "b": 7.301, "c": 8.898, "beta": 121.57}, "sites": [["Cs", "4i", 0.2588, 0, 0.7472], ["Ag", "2a", 0, 0, 0], ["Cl", "2d", 0, 0.5, 0.5], ["Cl", "4i", 0.2851, 0, 0.3646], ["Cl", "8j", 0.04, 0.227, 0.8494]]}}, "notes_on_the_results": {"notes": ["The crystal's relaxation moved far from the starting structure.", "The crystal's relaxation began in space group C2/m with 10 atoms in the primitive cell, and ended within 0.03 Å of the higher symmetry of space group I4/mmm.", "No other structure of this formula was found to lie lower.", "No moments survive from a start with parallel spins.", "The band gap is indirect, from a point near k = (0.67, 0, 0) to the zone-boundary point k = (0.5, 0.5, 0). The least direct gap lies at a point near k = (0.5, 0.5, 0.44). Here k is in the reciprocal axes of the conventional cell."], "on_the_method": {"known_error": "On compounds with a large volume per atom in our tests, it missed measured formation enthalpies by 0.06 eV per atom and volumes by 1.7% on average. Its competing phases and elements may have used any of our builds. Put on one zero, their energies agreed within 0.13 meV per atom in nine of ten, but about one magnetic run in fifty ended in another state."}}, "run_times": {"relaxation_and_ground_state": ["The learned potential PET-MAD, first guess at the structure, which DFT may not use (10 atoms): 13 s on 4 vCPUs (AMD EPYC).", "r²SCAN+rVV10 single point (10 atoms, 36 k-points, spin-polarised): 20 s on 4 vCPUs (Intel Xeon).", "r²SCAN+rVV10 relaxation, 2 runs (10 atoms): 7 s (5×5×5 k-mesh, 2 steps) and 10 s (36 k-points, 9 steps) on 16 vCPUs (Intel Xeon).", "r²SCAN+rVV10 relaxation (10 atoms, 3×3×3 k-mesh, 5 steps): 13 s on 4 vCPUs (Intel Xeon).", "r²SCAN+rVV10 single point with band energies (10 atoms, 3×3×3 k-mesh, bands at 79 k-points): 9 s on 16 vCPUs (Intel Xeon).", "r²SCAN+rVV10 single point with band energies (10 atoms, 3×3×3 k-mesh, bands at 41 k-points): 16 s on 4 vCPUs (Intel Xeon).", "Together these used 11 vCPU-minutes."]}}